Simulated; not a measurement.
{"series": "On NiCl₂(10-14), one Ni atom takes one dmae after another", "what_changes": "their number", "about": "These values are gathered from the members' own records, and the series may have further members that aren't given here. A pair of members is compared in the methods that have both. The methods disagree on it if two put it in opposite orders, each by more than any stated margin, and it's otherwise too close to tell if one is within that margin. Signs are counted likewise. A percentage is null where the mean size is within the margin. Agreement between methods doesn't show that they're right.", "quantities": [{"quantity": "the energy to take up the last ligand from its acid, in eV", "methods_and_checks": ["A model of a step in thermal atomic layer etching. Materials and reagents are varied systematically, so this pair needn't be a known or workable etch. Each value is the energy of its equation's right side less the left, so a large positive one is a very unfavourable step. What isn't in square brackets is a gas. Each gas is the one written molecule, though some would condense or form dimers, as those of Al and Ga do strongly. Plane-wave PAW DFT, with no zero-point terms. Learned potentials proposed the structures, r²SCAN+rVV10 converged them, and any other method is a single point on those. RPBE has no dispersion term, so can put a state that dispersion binds, as it does a large adsorbed molecule, far too high. This sort missed our check against the temperatures at which chlorosilanes and TiCl₄ begin to etch fluoride powders, which tests only an order. Over 17 cases, the energy of an atom's whole removal from one flat face in r²SCAN+rVV10 put 28 of 38 like pairs (74%) in the measured order, where the mark was 75% and chance gives 50%. Those cases rest on seven slabs, and no other ligand or sort of surface was tested. With two or more ligands on the atom, one search alone can miss a far lower form. "], "members": [{"member": "1", "note": "[surface] + Hdmae → [Ni with 1 dmae] + HCl. dmae is 2-dimethylaminoethoxide.", "r²SCAN+rVV10": -0.74, "HSE06-D3(BJ)": -0.53, "rev-vdW-DF2": -0.58, "RPBE": 0.3, "ωB97M-V": -0.83}, {"member": "2", "note": "[Ni with 1 dmae] + Hdmae → [Ni with 2 dmae] + HCl. With 2 dmae, a form with a ligand on a neighbouring atom may lie lower. dmae is 2-dimethylaminoethoxide. HSE06-D3(BJ) is less sure here.", "r²SCAN+rVV10": -0.36, "HSE06-D3(BJ)": -0.19, "rev-vdW-DF2": -0.21, "RPBE": 0.75, "ωB97M-V": -0.45}], "agreement": {"margin": 0.03, "all methods but RPBE": {"on_each_member's_sign": {"agree": 2, "disagree": 0}, "on_each_pair's_order": {"agree": 1, "disagree": 0}}, "all methods": {"on_each_member's_sign": {"agree": 0, "disagree": 2}, "on_each_pair's_order": {"agree": 1, "disagree": 0}}, "HSE06-D3(BJ) against r²SCAN+rVV10": {"on_each_member's_sign": {"agree": 2, "disagree": 0}, "on_each_pair's_order": {"agree": 1, "disagree": 0}, "mean_difference": 0.19, "mean_absolute_difference_as_percent_of_the_mean_size": 34.5, "mean_absolute_difference_in_changes_between_members_as_percent_of_their_mean_size": 10.5}, "rev-vdW-DF2 against r²SCAN+rVV10": {"on_each_member's_sign": {"agree": 2, "disagree": 0}, "on_each_pair's_order": {"agree": 1, "disagree": 0}, "mean_difference": 0.155, "mean_absolute_difference_as_percent_of_the_mean_size": 28.2, "mean_absolute_difference_in_changes_between_members_as_percent_of_their_mean_size": 2.6}, "ωB97M-V against r²SCAN+rVV10": {"on_each_member's_sign": {"agree": 2, "disagree": 0}, "on_each_pair's_order": {"agree": 1, "disagree": 0}, "mean_difference": -0.09, "mean_absolute_difference_as_percent_of_the_mean_size": 16.4, "mean_absolute_difference_in_changes_between_members_as_percent_of_their_mean_size": 0.0}, "RPBE against r²SCAN+rVV10": {"on_each_member's_sign": {"agree": 0, "disagree": 2}, "on_each_pair's_order": {"agree": 1, "disagree": 0}, "mean_difference": 1.07, "mean_absolute_difference_as_percent_of_the_mean_size": 195.5, "mean_absolute_difference_in_changes_between_members_as_percent_of_their_mean_size": 18.4}}}, {"quantity": "the energy for the atom to leave with its ligands, in eV", "methods_and_checks": ["A model of a step in thermal atomic layer etching. Materials and reagents are varied systematically, so this pair needn't be a known or workable etch. Each value is the energy of its equation's right side less the left, so a large positive one is a very unfavourable step. What isn't in square brackets is a gas. Each gas is the one written molecule, though some would condense or form dimers, as those of Al and Ga do strongly. Plane-wave PAW DFT, with no zero-point terms. Learned potentials proposed the structures, r²SCAN+rVV10 converged them, and any other method is a single point on those. RPBE has no dispersion term, so can put a state that dispersion binds, as it does a large adsorbed molecule, far too high. This sort missed our check against the temperatures at which chlorosilanes and TiCl₄ begin to etch fluoride powders, which tests only an order. Over 17 cases, the energy of an atom's whole removal from one flat face in r²SCAN+rVV10 put 28 of 38 like pairs (74%) in the measured order, where the mark was 75% and chance gives 50%. Those cases rest on seven slabs, and no other ligand or sort of surface was tested. With two or more ligands on the atom, one search alone can miss a far lower form. "], "members": [{"member": "1", "note": "[Ni with 1 dmae] → [vacancy] + NiCl(dmae).", "r²SCAN+rVV10": 3.76, "HSE06-D3(BJ)": 3.59, "rev-vdW-DF2": 3.04, "RPBE": 1.1, "ωB97M-V": 3.99}, {"member": "2", "note": "[Ni with 2 dmae] → [vacancy] + Ni(dmae)₂. With 2 dmae, a form with a ligand on a neighbouring atom may lie lower. In r²SCAN+rVV10 another spin of Ni(dmae)₂ lies within 0.3 eV, which the other methods didn't calculate and may prefer. The Ni ion's spin changes, on which methods differ much. HSE06-D3(BJ) is less sure here.", "r²SCAN+rVV10": 4.11, "HSE06-D3(BJ)": 4.1, "rev-vdW-DF2": 2.92, "RPBE": 0.71, "ωB97M-V": 4.56}], "agreement": {"margin": 0.03, "all methods but RPBE": {"on_each_member's_sign": {"agree": 2, "disagree": 0}, "on_each_pair's_order": {"agree": 0, "disagree": 1}}, "all methods": {"on_each_member's_sign": {"agree": 2, "disagree": 0}, "on_each_pair's_order": {"agree": 0, "disagree": 1}}, "HSE06-D3(BJ) against r²SCAN+rVV10": {"on_each_member's_sign": {"agree": 2, "disagree": 0}, "on_each_pair's_order": {"agree": 1, "disagree": 0}, "mean_difference": -0.09, "mean_absolute_difference_as_percent_of_the_mean_size": 2.3, "mean_absolute_difference_in_changes_between_members_as_percent_of_their_mean_size": 45.7}, "rev-vdW-DF2 against r²SCAN+rVV10": {"on_each_member's_sign": {"agree": 2, "disagree": 0}, "on_each_pair's_order": {"agree": 0, "disagree": 1}, "mean_difference": -0.955, "mean_absolute_difference_as_percent_of_the_mean_size": 24.3, "mean_absolute_difference_in_changes_between_members_as_percent_of_their_mean_size": 134.3}, "ωB97M-V against r²SCAN+rVV10": {"on_each_member's_sign": {"agree": 2, "disagree": 0}, "on_each_pair's_order": {"agree": 1, "disagree": 0}, "mean_difference": 0.34, "mean_absolute_difference_as_percent_of_the_mean_size": 8.6, "mean_absolute_difference_in_changes_between_members_as_percent_of_their_mean_size": 62.9}, "RPBE against r²SCAN+rVV10": {"on_each_member's_sign": {"agree": 2, "disagree": 0}, "on_each_pair's_order": {"agree": 0, "disagree": 1}, "mean_difference": -3.03, "mean_absolute_difference_as_percent_of_the_mean_size": 77.0, "mean_absolute_difference_in_changes_between_members_as_percent_of_their_mean_size": 211.4}}}, {"quantity": "the energy of the whole removal from this site, in eV", "methods_and_checks": ["A model of a step in thermal atomic layer etching. Materials and reagents are varied systematically, so this pair needn't be a known or workable etch. Each value is the energy of its equation's right side less the left, so a large positive one is a very unfavourable step. What isn't in square brackets is a gas. Each gas is the one written molecule, though some would condense or form dimers, as those of Al and Ga do strongly. Plane-wave PAW DFT, with no zero-point terms. Learned potentials proposed the structures, r²SCAN+rVV10 converged them, and any other method is a single point on those. RPBE has no dispersion term, so can put a state that dispersion binds, as it does a large adsorbed molecule, far too high. This sort missed our check against the temperatures at which chlorosilanes and TiCl₄ begin to etch fluoride powders, which tests only an order. Over 17 cases, the energy of an atom's whole removal from one flat face in r²SCAN+rVV10 put 28 of 38 like pairs (74%) in the measured order, where the mark was 75% and chance gives 50%. Those cases rest on seven slabs, and no other ligand or sort of surface was tested. With two or more ligands on the atom, one search alone can miss a far lower form. "], "members": [{"member": "1", "note": "[surface] + Hdmae → [vacancy] + NiCl(dmae) + HCl.", "r²SCAN+rVV10": 3.02, "HSE06-D3(BJ)": 3.06, "rev-vdW-DF2": 2.46, "RPBE": 1.4, "ωB97M-V": 3.17}, {"member": "2", "note": "[surface] + 2 Hdmae → [vacancy] + Ni(dmae)₂ + 2 HCl. In r²SCAN+rVV10 another spin of Ni(dmae)₂ lies within 0.3 eV, which the other methods didn't calculate and may prefer. The Ni ion's spin changes, on which methods differ much.", "r²SCAN+rVV10": 3.01, "HSE06-D3(BJ)": 3.39, "rev-vdW-DF2": 2.12, "RPBE": 1.76, "ωB97M-V": 3.29}], "agreement": {"margin": 0.03, "all methods but RPBE": {"on_each_member's_sign": {"agree": 2, "disagree": 0}, "on_each_pair's_order": {"agree": 0, "disagree": 1}}, "all methods": {"on_each_member's_sign": {"agree": 2, "disagree": 0}, "on_each_pair's_order": {"agree": 0, "disagree": 1}}, "HSE06-D3(BJ) against r²SCAN+rVV10": {"on_each_member's_sign": {"agree": 2, "disagree": 0}, "on_each_pair's_order": {"agree": 0, "disagree": 0, "too_close_to_tell": 1}, "mean_difference": 0.21, "mean_absolute_difference_as_percent_of_the_mean_size": 7.0, "mean_absolute_difference_in_changes_between_members_as_percent_of_their_mean_size": null}, "rev-vdW-DF2 against r²SCAN+rVV10": {"on_each_member's_sign": {"agree": 2, "disagree": 0}, "on_each_pair's_order": {"agree": 0, "disagree": 0, "too_close_to_tell": 1}, "mean_difference": -0.725, "mean_absolute_difference_as_percent_of_the_mean_size": 24.0, "mean_absolute_difference_in_changes_between_members_as_percent_of_their_mean_size": null}, "ωB97M-V against r²SCAN+rVV10": {"on_each_member's_sign": {"agree": 2, "disagree": 0}, "on_each_pair's_order": {"agree": 0, "disagree": 0, "too_close_to_tell": 1}, "mean_difference": 0.215, "mean_absolute_difference_as_percent_of_the_mean_size": 7.1, "mean_absolute_difference_in_changes_between_members_as_percent_of_their_mean_size": null}, "RPBE against r²SCAN+rVV10": {"on_each_member's_sign": {"agree": 2, "disagree": 0}, "on_each_pair's_order": {"agree": 0, "disagree": 0, "too_close_to_tell": 1}, "mean_difference": -1.44, "mean_absolute_difference_as_percent_of_the_mean_size": 47.6, "mean_absolute_difference_in_changes_between_members_as_percent_of_their_mean_size": null}}}, {"quantity": "the energy of the whole removal from the bulk crystal, in eV", "methods_and_checks": ["A model of a step in thermal atomic layer etching. Materials and reagents are varied systematically, so this pair needn't be a known or workable etch. Each value is the energy of its equation's right side less the left, so a large positive one is a very unfavourable step. What isn't in square brackets is a gas. Each gas is the one written molecule, though some would condense or form dimers, as those of Al and Ga do strongly. Plane-wave PAW DFT, with no zero-point terms. Learned potentials proposed the structures, r²SCAN+rVV10 converged them, and any other method is a single point on those. RPBE has no dispersion term, so can put a state that dispersion binds, as it does a large adsorbed molecule, far too high. This sort missed our check against the temperatures at which chlorosilanes and TiCl₄ begin to etch fluoride powders, which tests only an order. Over 17 cases, the energy of an atom's whole removal from one flat face in r²SCAN+rVV10 put 28 of 38 like pairs (74%) in the measured order, where the mark was 75% and chance gives 50%. Those cases rest on seven slabs, and no other ligand or sort of surface was tested. With two or more ligands on the atom, one search alone can miss a far lower form. "], "members": [{"member": "1", "note": "[Ni's share of the crystal] + Hdmae → NiCl(dmae) + HCl.", "r²SCAN+rVV10": 2.21, "HSE06-D3(BJ)": 2.32, "rev-vdW-DF2": 1.74, "RPBE": 0.9, "ωB97M-V": 2.32}, {"member": "2", "note": "[Ni's share of the crystal] + 2 Hdmae → Ni(dmae)₂ + 2 HCl. In r²SCAN+rVV10 another spin of Ni(dmae)₂ lies within 0.3 eV, which the other methods didn't calculate and may prefer. The Ni ion's spin changes, on which methods differ much.", "r²SCAN+rVV10": 2.2, "HSE06-D3(BJ)": 2.65, "rev-vdW-DF2": 1.4, "RPBE": 1.26, "ωB97M-V": 2.44}], "agreement": {"margin": 0.03, "all methods but RPBE": {"on_each_member's_sign": {"agree": 2, "disagree": 0}, "on_each_pair's_order": {"agree": 0, "disagree": 1}}, "all methods": {"on_each_member's_sign": {"agree": 2, "disagree": 0}, "on_each_pair's_order": {"agree": 0, "disagree": 1}}, "HSE06-D3(BJ) against r²SCAN+rVV10": {"on_each_member's_sign": {"agree": 2, "disagree": 0}, "on_each_pair's_order": {"agree": 0, "disagree": 0, "too_close_to_tell": 1}, "mean_difference": 0.28, "mean_absolute_difference_as_percent_of_the_mean_size": 12.7, "mean_absolute_difference_in_changes_between_members_as_percent_of_their_mean_size": null}, "rev-vdW-DF2 against r²SCAN+rVV10": {"on_each_member's_sign": {"agree": 2, "disagree": 0}, "on_each_pair's_order": {"agree": 0, "disagree": 0, "too_close_to_tell": 1}, "mean_difference": -0.635, "mean_absolute_difference_as_percent_of_the_mean_size": 28.8, "mean_absolute_difference_in_changes_between_members_as_percent_of_their_mean_size": null}, "ωB97M-V against r²SCAN+rVV10": {"on_each_member's_sign": {"agree": 2, "disagree": 0}, "on_each_pair's_order": {"agree": 0, "disagree": 0, "too_close_to_tell": 1}, "mean_difference": 0.175, "mean_absolute_difference_as_percent_of_the_mean_size": 7.9, "mean_absolute_difference_in_changes_between_members_as_percent_of_their_mean_size": null}, "RPBE against r²SCAN+rVV10": {"on_each_member's_sign": {"agree": 2, "disagree": 0}, "on_each_pair's_order": {"agree": 0, "disagree": 0, "too_close_to_tell": 1}, "mean_difference": -1.12, "mean_absolute_difference_as_percent_of_the_mean_size": 51.0, "mean_absolute_difference_in_changes_between_members_as_percent_of_their_mean_size": null}}}]}